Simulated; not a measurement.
{"material": "amorphous Tm₀.₈Si₀.₂O₁.₃₇N₀.₁₅ on 4H-SiC", "family": "amorphous insulators on GaN and silicon carbide", "design": {"channel": "4H-SiC", "host": "Tm", "guest": "Si", "share": 0.2, "nitrogen": 0.1}, "what": "one cell of amorphous Tm₀.₈Si₀.₂O₁.₃₇N₀.₁₅", "formula": "Tm32N6O55Si8", "method": "Quenched from the melt with the learned potential PET-MAD, which also gave the vibrations, and relaxed with its cell in r²SCAN (our DFT code). The gap with vibrations is from one snapshot, so its difference from the gap at rest is noisy. A gap is at Γ. It passes over one filled level for every 20 anions, and up to as many empty ones that are spread over fewer than ten atoms. The optical permittivity is from r²SCAN in VASP.", "check_against_measurements": {"summary": "Barriers for holes were compared with 18 photoemission values from three groups, mostly of simple oxides on GaN. A change of insulator within one group's values was 0.63 eV off, against 1.03 eV for predicting no change, but among the metal oxides alone it was hardly better than predicting no change. Barriers for electrons failed the same check (1.6 eV off, no better than no change), and oxynitrides, the interface's own dipole and the other properties are unchecked.", "properties": {"barrier for holes": {"bar": "missed, with an error in a change of 0.63 eV, where 0.5 was allowed and predicting no change gives 1.03", "least_change_taken_as_resolved": "0.65 eV"}}, "failed": {"barrier for electrons": "an error in a change of 1.63 eV, against a bar of 0.50 and 1.60 for predicting no change"}}, "known_limit": "Against 12 measured cases on GaN and SiC, ten of this method's conduction edges were within about 0.8 eV, as often high as low. MgO's was about 3 eV too low, and that of an oxide of Al and Ti 1.5 eV too high. So a change in the barrier for electrons between insulators was no better than predicting none. Where our DFT code holds a lanthanide's 4f shell in the core, it uses pslibrary's PAW files with an added f projector. That projector was set by agreement with VASP, so a repeat in VASP isn't wholly independent.", "caveats": ["The learned potential treated Tm as Lu. DFT has Tm with its 4f shell in the core, so the edges leave out any 4f levels.", "By our own rule, a cell is partly crystallised if its cations' strongest Bragg peak is over half a perfect crystal's. Glassy ones have 0.15 to 0.4 of it, and some lie between.", "The hybrid's gaps of these glasses can miss those of real films by about 2 eV either way. Silica's is 9.9 eV against a measured 8.9 (Afanas'ev and Stesmans, 2000), and MgO's barriers on GaN are 2.3 eV for holes and 0.1 for electrons, against a measured 1.2 and 2.8 (Supardan and colleagues, 2019)."], "quench_ps": 13.8, "partly_crystallised": false, "density_g_cm3": 7.971, "optical_permittivity_zz": 3.703, "gap_ev": {"r2scan": 3.364, "hse06": 4.211, "dielectric_dependent_pbe0": 5.103, "dielectric_dependent_pbe0_with_vibrations": 4.771}, "cations": {"Si": {"anions_around": 4.0, "median_bond_angstrom": 1.651}, "Tm": {"anions_around": 6.281, "median_bond_angstrom": 2.249}}, "largest_force_left_ev_angstrom": 0.037, "structure_from_learned_potential": {"lattice_angstrom": [[11.169, 0.0, 0.0], [0.0, 11.169, 0.0], [0.0, 0.0, 11.169]], "sites_fractional": [["Si", 0.4291, 0.7069, 0.9574], ["Tm", 0.6032, 0.2688, 0.9161], ["Tm", 0.4748, 0.5356, 0.4135], ["O", 0.3501, 0.5944, 0.9974], ["Tm", 0.924, 0.0214, 0.3993], ["O", 0.9908, 0.8694, 0.0445], ["O", 0.6476, 0.4597, 0.5003], ["Tm", 0.0607, 0.3708, 0.1635], ["O", 0.5553, 0.873, 0.6062], ["Tm", 0.9998, 0.284, 0.9003], ["O", 0.5645, 0.8821, 0.2221], ["Tm", 0.9497, 0.2676, 0.6139], ["O", 0.4958, 0.1478, 0.271], ["O", 0.9945, 0.5891, 0.8849], ["N", 0.2165, 0.8483, 0.6173], ["Tm", 0.5414, 0.0662, 0.6495], ["O", 0.7663, 0.6583, 0.0039], ["Tm", 0.556, 0.896, 0.4138], ["Si", 0.1347, 0.8368, 0.7458], ["Si", 0.67, 0.3993, 0.6319], ["Tm", 0.025, 0.7868, 0.2318], ["Tm", 0.4099, 0.3443, 0.6948], ["O", 0.9685, 0.8391, 0.4128], ["O", 0.8124, 0.9904, 0.2457], ["O", 0.6046, 0.0666, 0.4682], ["O", 0.2999, 0.4974, 0.7784], ["O", 0.2111, 0.8345, 0.1643], ["Tm", 0.4842, 0.5068, 0.1294], ["Si", 0.8485, 0.2809, 0.3081], ["O", 0.9044, 0.6353, 0.5327], ["Tm", 0.9503, 0.0579, 0.1163], ["Tm", 0.4638, 0.0008, 0.9406], ["Si", 0.2657, 0.5386, 0.6401], ["O", 0.4179, 0.255, 0.8604], ["Tm", 0.2371, 0.0444, 0.6527], ["N", 0.6304, 0.5625, 0.2492], ["Si", 0.4029, 0.2592, 0.261], ["Tm", 0.2357, 0.2829, 0.45], ["O", 0.3977, 0.9829, 0.7599], ["Tm", 0.6472, 0.596, 0.8622], ["O", 0.5891, 0.4451, 0.7466], ["N", 0.3552, 0.5921, 0.2628], ["Tm", 0.403, 0.7832, 0.668], ["O", 0.9114, 0.374, 0.0411], ["O", 0.0656, 0.9933, 0.2625], ["O", 0.6397, 0.9279, 0.0037], ["O", 0.7184, 0.2475, 0.251], ["Tm", 0.7951, 0.789, 0.586], ["Tm", 0.3867, 0.7775, 0.2044], ["O", 0.8394, 0.2368, 0.4473], ["O", 0.131, 0.5568, 0.1399], ["N", 0.4314, 0.3453, 0.3822], ["O", 0.8145, 0.9222, 0.8489], ["O", 0.8769, 0.4236, 0.2884], ["Tm", 0.7844, 0.5846, 0.3837], ["O", 0.5395, 0.1495, 0.0358], ["O", 0.1843, 0.7559, 0.8584], ["Tm", 0.9384, 0.0019, 0.7341], ["Tm", 0.6451, 0.0659, 0.173], ["O", 0.632, 0.4417, 0.9984], ["O", 0.3088, 0.0446, 0.0584], ["O", 0.5363, 0.6878, 0.0554], ["O", 0.7808, 0.6711, 0.752], ["N", 0.1227, 0.9819, 0.8005], ["O", 0.8103, 0.4056, 0.6615], ["O", 0.6352, 0.0817, 0.8242], ["O", 0.3749, 0.8351, 0.9925], ["Tm", 0.7856, 0.4966, 0.1157], ["O", 0.4897, 0.7053, 0.8266], ["Tm", 0.2525, 0.0073, 0.2524], ["Si", 0.2062, 0.5601, 0.2693], ["O", 0.0879, 0.1487, 0.0163], ["Tm", 0.289, 0.2292, 0.0068], ["N", 0.3792, 0.6119, 0.5713], ["Tm", 0.0869, 0.7313, 0.5123], ["O", 0.8495, 0.975, 0.5734], ["O", 0.3679, 0.8934, 0.3565], ["O", 0.9037, 0.1783, 0.7687], ["Tm", 0.605, 0.2451, 0.4164], ["O", 0.169, 0.4258, 0.3249], ["O", 0.2589, 0.4022, 0.5845], ["Tm", 0.9026, 0.7493, 0.9073], ["O", 0.993, 0.7958, 0.7132], ["O", 0.1603, 0.368, 0.9887], ["O", 0.9621, 0.2118, 0.249], ["O", 0.1352, 0.6648, 0.3445], ["Tm", 0.9477, 0.5493, 0.7049], ["O", 0.2659, 0.1994, 0.2711], ["O", 0.1306, 0.5929, 0.6399], ["Si", 0.7245, 0.0104, 0.9189], ["O", 0.7878, 0.1085, 0.0065], ["O", 0.8623, 0.6699, 0.2241], ["Tm", 0.1787, 0.9126, 0.9861], ["O", 0.0354, 0.379, 0.7372], ["O", 0.1013, 0.1557, 0.5428], ["O", 0.6928, 0.7523, 0.4292], ["Tm", 0.6911, 0.75, 0.1656], ["O", 0.3969, 0.3297, 0.1321], ["O", 0.37, 0.1762, 0.5976], ["Tm", 0.1768, 0.5505, 0.9254], ["O", 0.6044, 0.2662, 0.6213]]}, "structure_after_r2scan": {"lattice_angstrom": [[10.797, -0.418, -0.043], [-0.418, 11.304, 0.201], [-0.043, 0.201, 11.275]], "sites_fractional": [["Si", 0.4131, 0.7157, 0.9478], ["Tm", 0.6238, 0.2918, 0.9059], ["Tm", 0.4661, 0.5244, 0.4037], ["O", 0.3227, 0.6005, 0.9785], ["Tm", 0.9351, 0.0246, 0.4049], ["O", 0.9873, 0.8806, 0.0551], ["O", 0.6439, 0.4944, 0.5119], ["Tm", 0.0634, 0.3565, 0.1721], ["O", 0.5907, 0.8242, 0.5939], ["Tm", 0.9911, 0.2581, 0.9148], ["O", 0.562, 0.8864, 0.2144], ["Tm", 0.9557, 0.3019, 0.62], ["O", 0.4673, 0.1346, 0.2754], ["O", 0.9524, 0.5893, 0.919], ["N", 0.2435, 0.8242, 0.6314], ["Tm", 0.6446, 0.0032, 0.6612], ["O", 0.7635, 0.6957, 0.0027], ["Tm", 0.5715, 0.8892, 0.4068], ["Si", 0.1446, 0.836, 0.7471], ["Si", 0.6589, 0.4171, 0.6345], ["Tm", 0.0312, 0.7965, 0.2434], ["Tm", 0.4041, 0.3346, 0.6981], ["O", 0.9807, 0.8413, 0.4344], ["O", 0.8087, 0.9894, 0.251], ["O", 0.5823, 0.0549, 0.4928], ["O", 0.2693, 0.4428, 0.7726], ["O", 0.2149, 0.8463, 0.1644], ["Tm", 0.4869, 0.5121, 0.1218], ["Si", 0.8394, 0.2873, 0.3194], ["O", 0.9069, 0.6203, 0.5357], ["Tm", 0.9601, 0.0512, 0.1304], ["Tm", 0.4823, 0.0237, 0.9294], ["Si", 0.2216, 0.4999, 0.6449], ["O", 0.4262, 0.2349, 0.8582], ["Tm", 0.3057, 0.021, 0.6522], ["N", 0.6188, 0.5717, 0.2521], ["Si", 0.3925, 0.2584, 0.262], ["Tm", 0.2074, 0.2749, 0.4499], ["O", 0.4632, 0.9824, 0.7441], ["Tm", 0.6419, 0.6156, 0.8698], ["O", 0.5818, 0.456, 0.7517], ["N", 0.3474, 0.5884, 0.2513], ["Tm", 0.4138, 0.7325, 0.6428], ["O", 0.9106, 0.3581, 0.0454], ["O", 0.0802, 0.9951, 0.2743], ["O", 0.6568, 0.955, 0.998], ["O", 0.7068, 0.2297, 0.2717], ["Tm", 0.8032, 0.7772, 0.5681], ["Tm", 0.3852, 0.7748, 0.1975], ["O", 0.8192, 0.279, 0.4632], ["O", 0.1069, 0.5472, 0.142], ["N", 0.4242, 0.3355, 0.3837], ["O", 0.8257, 0.9457, 0.8262], ["O", 0.8723, 0.4245, 0.273], ["Tm", 0.7862, 0.5737, 0.3722], ["O", 0.5719, 0.1701, 0.0335], ["O", 0.1369, 0.7634, 0.8763], ["Tm", 0.9773, 0.0203, 0.6913], ["Tm", 0.642, 0.071, 0.1736], ["O", 0.6491, 0.4618, 0.9938], ["O", 0.3328, 0.0498, 0.0611], ["O", 0.5246, 0.6958, 0.0464], ["O", 0.7796, 0.6817, 0.7505], ["N", 0.1594, 0.9841, 0.7841], ["O", 0.8, 0.4075, 0.6767], ["O", 0.6675, 0.1132, 0.8242], ["O", 0.3722, 0.8463, 0.9728], ["Tm", 0.8395, 0.5259, 0.0818], ["O", 0.4764, 0.7051, 0.8189], ["Tm", 0.2812, 0.0103, 0.2533], ["Si", 0.1922, 0.5589, 0.2668], ["O", 0.1063, 0.1233, 0.0119], ["Tm", 0.2942, 0.2277, 0.0053], ["N", 0.3505, 0.5561, 0.5692], ["Tm", 0.0946, 0.7171, 0.5194], ["O", 0.8234, 0.9719, 0.5687], ["O", 0.3755, 0.8736, 0.364], ["O", 0.9239, 0.1752, 0.7543], ["Tm", 0.5909, 0.2314, 0.4332], ["O", 0.1604, 0.4256, 0.3287], ["O", 0.1391, 0.3939, 0.5742], ["Tm", 0.913, 0.7759, 0.9013], ["O", 0.9976, 0.8095, 0.6962], ["O", 0.1594, 0.3558, 0.0025], ["O", 0.9539, 0.2094, 0.2775], ["O", 0.1312, 0.6619, 0.3438], ["Tm", 0.9255, 0.5576, 0.7258], ["O", 0.244, 0.2043, 0.263], ["O", 0.1238, 0.5971, 0.681], ["Si", 0.7548, 0.0328, 0.9111], ["O", 0.8384, 0.1211, 0.9943], ["O", 0.8721, 0.6725, 0.2188], ["Tm", 0.1803, 0.9289, 0.9864], ["O", 0.014, 0.4012, 0.7881], ["O", 0.047, 0.1415, 0.5318], ["O", 0.7115, 0.7558, 0.3975], ["Tm", 0.6946, 0.7528, 0.1736], ["O", 0.4075, 0.3271, 0.1327], ["O", 0.3161, 0.2019, 0.5915], ["Tm", 0.1445, 0.5275, 0.916], ["O", 0.5867, 0.2859, 0.6176]]}, "run_times": ["r²SCAN and HSE06 on the channel's crystal in our DFT code (8 atoms): 8 s on 16 vCPUs (Intel Xeon).", "melt, quench and vibrations of the glass with PET-MAD, 6 runs (101 atoms): 1,904 to 4,899 s each on 4 vCPUs (AMD EPYC).", "r²SCAN relaxation of the glass in our DFT code, 6 runs (101 atoms): 427 to 853 s each on 16 vCPUs (Intel Xeon).", "levels of the glass in our DFT code, once with HSE06 and twice with dielectric-dependent PBE0, 6 runs (101 atoms): 303 to 418 s each on 16 vCPUs (Intel Xeon).", "melt and quench of the insulator on the channel with PET-MAD, 10 runs (278 atoms): 1,400 to 1,876 s each on 16 vCPUs (AMD EPYC).", "r²SCAN relaxation of the stack in our DFT code, 10 runs (374 atoms): 237 to 571 s each on 16 vCPUs (Intel Xeon)."]}